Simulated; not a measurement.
{"formula": "Cu5F8", "space_group": "C2/m", "property": "band gap", "method": {"name": "HSE06, without phonons or spin–orbit coupling", "program": "dft", "known_error": "In our tests HSE06 and r²SCAN disagreed on which magnets are half-metals, as on Co₂MnSi and Co₂FeSi, and we have no test of one spin's gap against measurement."}, "notes": ["HSE06 exaggerates a metal's splitting of the spins, and can make a half-metal of one that really has no such gap, or no moments.", "The calculation keeps the crystal's symmetry, so it could miss a gap that needs orbitals or charges to order, or atoms to pair.", "The remaining notes are on the crystal's structure and ground state.", "Without a U, r²SCAN can turn an insulating oxide or halide with moments into a metal.", "r²SCAN can give a metal moments that are too large, or that the real one lacks, and can choose the wrong order."], "caution": "The crystal's structure or ground state is in some doubt; see the notes after the results.", "structure": {"cell": {"a": 9.729, "b": 6.22, "c": 7.298, "beta": 130.4}, "sites": [["Cu", "2a", 0, 0, 0], ["Cu", "4h", 0, 0.2427, 0.5], ["Cu", "4i", 0.3086, 0, 0.0084], ["F", "4i", 0.1801, 0, 0.6611], ["F", "4i", 0.3388, 0, 0.3119], ["F", "8j", 0.0569, 0.2165, 0.8691]], "relaxed_in": "r²SCAN", "starting_structure": "a calculated one from the Alexandria database"}, "values": {"band_gap_eV": 0.0, "gap_of_one_spin_eV": 4.05, "sizes_of_the_largest_moments_within_atomic_spheres_μB": {"Cu": 0.79}}, "ground_state": {"method": "r²SCAN", "program": "dft", "energy_above_hull_meV_per_atom": 122, "band_gap_eV": 0.0, "magnetic_order": "ferromagnetic"}, "notes_on_the_results": {"notes": ["The bands touch, cross or nearly do, so any gap is under 0.05 eV.", "The band edges aren't followed once the gap has closed, so how far the bands overlap or have crossed is unknown.", "It is a half-metal in HSE06: the majority spin has a gap of 4.05 eV, with the Fermi level about 2.5 eV above the gap's lower edge.", "In r²SCAN it is a half-metal too.", "The remaining notes are on the crystal's structure and ground state.", "Started from a learned potential's guess instead, DFT relaxes the crystal into another form, with space group C2/m and 11.73 Å³ per atom, which is 29 meV per atom lower, and which the energy above the hull doesn't count."]}, "run_times": {"this_property": ["HSE06 single point with band energies, 2 runs (13 atoms, 100 k-points, bands at 9 k-points, spin-polarised): 75 to 82 s each on 16 vCPUs (AMD EPYC).", "PBEsol+U single point, 2 runs (13 atoms, 16 k-points, spin-polarised): 9 s each on 4 vCPUs (AMD EPYC).", "PBEsol+U search for the lowest filling of the orbitals (13 atoms, 16 k-points, spin-polarised, light settings): 19 s on 4 vCPUs (AMD EPYC).", "Together these used 44 vCPU-minutes."]}}